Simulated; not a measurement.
{"material": "A free film of tetragonal (P4₂/nmc) ZrO2 with (112) faces, 5 layers of cations thick, at its crystal's own lattice, bare", "series": ["A free film of tetragonal (P4₂/nmc) ZrO2 with (112) faces, at its crystal's own lattice, bare. What changes is the thickness.", "A free film of a compound in the phase tetragonal (P4₂/nmc) with (112) faces, 5 layers of cations thick, at its crystal's own lattice, bare. What changes is the compound.", "A free film of ZrO2 with faces that come from the fluorite cube's {110}, 5 layers of cations thick, at its crystal's own lattice, bare. What changes is the phase and its face."], "method": "Plane-wave PAW DFT in VASP 6.6.1, with static nuclei and a 600 eV cutoff, on a neutral periodic film of Zr10O20 with 14 Å of vacuum and a dipole correction. It was cut from the crystal's r²SCAN+rVV10 structure (indexed on a cell of 3.595, 3.595 and 5.204 Å at 90.0°, 90.0° and 90.0°), with a face of 5.084 × 7.275 Å at 90.0°. Energies are on a 2×1 k-mesh that is shifted off Γ. Levels are on a 2×2 one with Γ, which can miss a band's edge, and so are HSE06's energies, as differences from r²SCAN+rVV10's. One-shot HSE06 is HSE06's energy and levels on r²SCAN+rVV10's orbitals, without self-consistency. There is no vibrational energy, substrate or electrode. The learned potential PET-MAD, with an electrostatic term of ours, relaxed 231 arrangements of a face on 1 cut between the layers of cations, with the inside held, and then 49 whole films. It also relaxed 16 starts made from the forms that like films take at another thickness or strain, in a smaller cell or in a like compound. With steps from PET-MAD, r²SCAN+rVV10 relaxed 6 structures, and this is the lowest that keeps the phase. The others ended -0.50, -0.50, -0.53, -0.53 and -0.53 eV from it. No larger cell was searched, and no other phase unless this film or a like one fell into it. It was held to the symmetry that it was cut with. The other functionals' values are single points on that structure and on its crystal's. Quantum ESPRESSO's are from its version 7.5, on PseudoDojo's norm-conserving files at 90 Ry. By our own marks, a film keeps its phase if at most a twentieth of its middle layers' bonds break, as few are new, and as vectors they lie within 0.3 Å of the crystal's on average, and keep 40% of the differences between their lengths. A bond that moves by over 1.2 Å counts as broken.", "known_errors": ["r²SCAN+rVV10's bare surface energies, as means over Wulff shapes, against 17 measured on oxides, nearly all by calorimetry on powders: 28% off on average (our mark is 25%), and 7 are too large in size; the changes between them are 79% off (mark 50%), and 37 of 49 go the right way. This missed our marks. The measurements disagree too: monoclinic ZrO2 has 3.45 J/m² by its heat of solution (Radha et al., 2009), and 1.93 by that of adsorbing water (Drazin and Castro, 2015).", "r²SCAN+rVV10's shifts of the outer atoms, against 18 from diffraction on TiO2, Al2O3, MgO and ZnO: 64% off on average (our mark is 40%), and 12 are too large in size; 16 of 18 have the right sign. This missed our marks.", "The crystals' ionisation energies in HSE06, one-shot or self-consistent, against 9 from photoemission on oxides and GaN: 7% off on average (our mark is 10%), and 3 are too large in size; the changes between them are 71% off (mark 50%), and 24 of 27 go the right way. This missed our marks.", "A search with twice the effort, from another seed, found a lower form, by over 0.02 J/m², in 0 of 40 bare films that keep their phase. The largest gain was 0.00 J/m², or 0% of their mean surface energy.", "The records give the forms so found, but a film with no such start may have missed as much.", "In PBEsol, Quantum ESPRESSO's energies for each area differ from VASP's by 1.1% on average, in 82 of our bare films.", "On average over the 319 of our bare ZrO2 films that had both, one-shot HSE06 differs from self-consistent HSE06 by 0.2% in the energy for each area, +0.05 eV (+0.6%) in the ionisation energy and +0.12 eV (+2.4%) in the gap."], "thickness_at_the_crystal's_density_nm": 0.91, "r²SCAN+rVV10_phase": "Of the 48 bonds that its middle has as cut, it has broken 0, and it has made 0 new. As vectors they lie 0.15 Å from the crystal's, and have 76% of the differences between their lengths. The coordination there is 7.3. So it keeps its phase, but only while its symmetry is held. Without its symmetry, the lowest film that was found lies 0.53 eV a cell (53 meV per cation) lower in r²SCAN+rVV10, at the same lattice. Of the 48 bonds that that one's middle has as cut, it has broken 2, and it has made 0 new. As vectors they lie 0.37 Å from the crystal's, and have 68% of the differences between their lengths. The coordination there is 7.4. So it has left its phase, as it was cut. Of the compound's crystals that we calculated, each turned and strained to fit, the nearest to its middle is cubic P-43m (the rhombohedral R3m phase before any strain), with the atoms a root-mean-square 0.25 Å off, and the next is tetragonal (P4₂/nmc), at 0.29 Å. That is no close fit.", "energies": {"about": "The film's energy over that of its crystal, for the area of its two faces, so it's their mean.", "surface_energy_J_per_m2": {"r²SCAN+rVV10": 1.979, "r²SCAN": 1.75, "PBEsol": 1.641, "LDA": 1.864, "one-shot HSE06": 1.652, "HSE06": 1.649, "PBEsol in Quantum ESPRESSO": 1.656, "spread_as_percent_of_the_main_value": 17}, "the_compound's_usual_phase": "monoclinic (P2₁/c)", "the_film's_energy_over_that_phase's_crystal_meV_per_cation": {"r²SCAN+rVV10": 974.3, "r²SCAN": 887.7, "PBEsol": 836.3, "LDA": 915.3, "one-shot HSE06": 859.2, "HSE06": 856.7}, "its_own_crystal's_part_of_that_meV_per_cation": {"r²SCAN+rVV10": 60.9, "r²SCAN": 79.8, "PBEsol": 78.7, "LDA": 54.7, "one-shot HSE06": 96.6, "HSE06": 95.3}}, "r²SCAN+rVV10_stress": {"about": "The film's stress beyond its crystal's, as the mean of its two faces. It's positive where a face would shrink, and x is along the cell's first axis.", "surface_stress_N_per_m": {"xx": -1.35, "yy": 5.28, "xy": -0.02}}, "levels_eV": {"the_top's_vacuum_over_the_bottom's": {"r²SCAN+rVV10": 0.0, "r²SCAN": 0.0, "PBEsol": 0.0, "LDA": 0.0, "HSE06": 0.0}, "about_the_edges": "Against the vacuum beside each face. The film's own edges are its last filled and first empty levels, wherever in the film they lie. The crystal's edges are those of the bulk, placed by the mean potential at the middle layers' cations, so they leave out surface states and confinement.", "the_film's_own_edges": {"r²SCAN+rVV10": {"top": {"ionisation_energy": 5.61, "electron_affinity": 1.8}, "bottom": {"ionisation_energy": 5.61, "electron_affinity": 1.8}, "gap": 3.81}, "one-shot HSE06": {"top": {"ionisation_energy": 6.35, "electron_affinity": 1.36}, "bottom": {"ionisation_energy": 6.35, "electron_affinity": 1.36}, "gap": 4.99}, "HSE06": {"top": {"ionisation_energy": 6.27, "electron_affinity": 1.43}, "bottom": {"ionisation_energy": 6.27, "electron_affinity": 1.43}, "gap": 4.85}}, "the_crystal's_edges": {"r²SCAN+rVV10": {"top": {"ionisation_energy": 6.54, "electron_affinity": 1.96}, "bottom": {"ionisation_energy": 6.54, "electron_affinity": 1.96}, "gap": 4.58}, "one-shot HSE06": {"top": {"ionisation_energy": 7.26, "electron_affinity": 1.47}, "bottom": {"ionisation_energy": 7.26, "electron_affinity": 1.47}, "gap": 5.8}, "HSE06": {"top": {"ionisation_energy": 7.2, "electron_affinity": 1.49}, "bottom": {"ionisation_energy": 7.2, "electron_affinity": 1.49}, "gap": 5.7}}}, "r²SCAN+rVV10_structure": {"about": "Coordinations are Hoppe's effective ones, with their weighted bond lengths. An anion's charge is Bader's, with its hydrogens'. A face's anions are those down to 1.2 Å under its outer layer of cations.", "space_group_within_0.05_A": "P2/c", "its_cut_leaves_two_like_faces": true, "the_crystal": {"coordination": 6.7, "bond_A": 2.156, "bader_charge_e": 2.69, "anions": ["8 O on 4 cations at 2.23 Å, -1.34 e"]}, "layers_of_cations_from_the_top": {"coordination": [5.0, 6.5, 7.3, 6.5, 5.0], "bond_A": [2.081, 2.154, 2.182, 2.154, 2.081], "bader_charge_e": [2.6, 2.68, 2.7, 2.68, 2.59]}, "spacings_between_them_A": [1.475, 1.942, 1.942, 1.475], "their_changes_from_the_crystal's_percent": [-18.9, 6.8, 6.8, -18.9], "each_face's_anions_and_any_foreign_ones_inside": {"top": ["4 O on 3 cations at 2.20 Å, -1.31 e"], "bottom": ["4 O on 3 cations at 2.20 Å, -1.31 e"]}, "cell_A": [[5.084, 0.0, 0.0], [0.0, 7.275, 0.0], [0.0, 0.0, 21.7]], "fractional_positions": {"O": "0.2579 0.8407 0.6763; 0.7421 0.3407 0.6763; 0.7399 0.7984 0.6606; 0.2601 0.2984 0.6606; 0.2463 0.5867 0.5882; 0.7537 0.0867 0.5882; 0.7445 0.5368 0.5779; 0.2555 0.0368 0.5779; 0.2538 0.3251 0.5114; 0.7462 0.8251 0.5114; 0.7462 0.2916 0.4886; 0.2538 0.7916 0.4886; 0.2555 0.0799 0.4221; 0.7445 0.5799 0.4221; 0.7537 0.0300 0.4118; 0.2463 0.5300 0.4118; 0.2601 0.8183 0.3394; 0.7399 0.3183 0.3394; 0.7421 0.7760 0.3237; 0.2579 0.2760 0.3237", "Zr": "0.5190 0.5565 0.6575; 0.4810 0.0565 0.6575; 0.9957 0.8135 0.5895; 0.0043 0.3135 0.5895; 0.5159 0.0584 0.5000; 0.4841 0.5584 0.5000; 0.9957 0.3032 0.4105; 0.0043 0.8032 0.4105; 0.5190 0.5602 0.3425; 0.4810 0.0602 0.3425"}}, "run_times": ["a search of the faces with the learned potential PET-MAD, 2 runs (30 atoms): 237 to 343 s each on 16 vCPUs (AMD EPYC).", "relaxations with the learned potential PET-MAD, 3 runs (30 atoms): 43 to 94 s each on 8 vCPUs (AMD EPYC).", "a film's PBEsol single point in Quantum ESPRESSO (30 atoms): 111 s on 16 vCPUs (Intel Xeon).", "a crystal's PBEsol single point in Quantum ESPRESSO (12 atoms): 40 s on 8 vCPUs (Intel Xeon)."]}